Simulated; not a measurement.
{"formula": "SrLaScO4", "space_group": "I4mm", "property": "Bader charges", "method": {"name": "r²SCAN, with Bader's analysis of the density", "program": "our DFT code", "known_error": "In our tests on over 100 crystals, our DFT code's and VASP's mean charges of an element differed by 0.01 e in the median, and by about 0.3 e at most, in perchlorates, where our DFT code's match a calculation with all the electrons."}, "notes": ["A Bader charge is not an oxidation state: in a salt it's usually smaller, and in an alloy it also counts how the atoms share the space.", "Our own script averages the atoms' charges, and gives any maximum of the density on a bond between two like atoms of a non-metal or metalloid to those atoms.", "The remaining notes are on the crystal's structure and ground state.", "The gap in r²SCAN is typically 20 to 30% too narrow, by our tests."], "values": {"mean_charges_e": {"Sr": 1.58, "La": 2.1, "Sc": 2.04, "O": -1.43}, "mean_basin_volumes_Å3": {"Sr": 16.9, "La": 19.2, "Sc": 7.8, "O": 14.6}}, "structure": {"cell": {"a": 4.031, "c": 12.572}, "sites": [["Sr", "2a", 0, 0, 0], ["La", "2a", 0, 0, 0.2851], ["Sc", "2a", 0, 0, 0.6395], ["O", "2a", 0, 0, 0.4684], ["O", "2a", 0, 0, 0.8126], ["O", "4b", 0, 0.5, 0.1506]], "relaxed_in": "r²SCAN", "starting_structure": "a calculated one from the Materials Project"}, "ground_state": {"method": "r²SCAN", "program": "our DFT code", "energy_above_hull_meV_per_atom": 42, "magnetic_order": "none"}, "notes_on_the_results": {"notes": ["The remaining notes are on the crystal's structure and ground state.", "Another structure of this formula, one from the Materials Project in space group Cmc2_1, lies 9 meV per atom below the crystal."]}, "run_times": {"this_property": ["Our DFT code, r²SCAN single point with Bader charges (7 atoms, 400 k-points): 11 s on 4 vCPUs (AMD EPYC)."]}}